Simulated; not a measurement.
{"formula": "FeCo5Ga6", "space_group": "Immm", "property": "orbital make-up of the electronic states", "method": {"name": "r²SCAN, with Löwdin's projections of the states", "program": "our DFT code", "known_error": "In our tests on 61 crystals, our DFT code and VASP agreed within 0.05 eV on a centre and 1 point on a share nine times in ten, but another choice of orbitals often changes a share by 10 to 60% of itself, and typically moves a centre by 0.1 eV, or by 0.3 for an early metal's d and 0.7 for a metal's p."}, "notes": ["Our DFT code projects the states on free atoms' orbitals, made orthogonal by Löwdin's method, and our own script averages over energy, so counts and shares are approximate.", "A shell's centre is the mean energy of the middle 80% of its filled states, over all its element's atoms, and its marks are the means around their 10% and 90% points. Its count includes its share of the bonds, so a formally empty shell has one too.", "Energies are from the Fermi level, and states are counted down to −12 eV, or −17 for Ga 4s and Ga 4p. A shell may have gaps between its marks, so its centre is a mean and needn't be a level. Weight in a distant band can pull a mark far out, and the centre too.", "Densities of states are of both spins, and are converged to about 5%, except beside narrow peaks and in dips. Those at the Fermi level are averaged over about 0.1 eV, so beside a steep edge they take in its tail.", "The rest of the states lies in shells that aren't named, such as most elements' outer s, or in no orbital, as between the atoms. Most metals' empty p shells aren't projected on, so their neighbours' counts and shares take in part of that weight.", "The remaining notes are on the crystal's structure and ground state.", "r²SCAN puts the magnetic metals Cr, Fe and Co too low in energy beside many of their compounds, so one that has been made can seem unstable, most of all where that element is among its competing phases.", "r²SCAN can give a metal moments that are too large, or that the real one lacks, and can choose the wrong order."], "structure": {"cell": {"a": 3.999, "b": 5.881, "c": 12.001}, "sites": [["Fe", "2a", 0, 0, 0], ["Co", "2d", 0.5, 0, 0.5], ["Co", "4i", 0, 0, 0.3329], ["Co", "4j", 0.5, 0, 0.1689], ["Ga", "4h", 0, 0.2492, 0.5], ["Ga", "8l", 0, 0.2504, 0.1661]], "relaxed_in": "r²SCAN", "starting_structure": "a calculated one from the Alexandria database"}, "values": {"filled_shells": {"Fe 3d": {"electrons_per_atom": 7.0, "centre_eV": -1.83, "lower_mark_eV": -4.1, "upper_mark_eV": -0.4}, "Co 3d": {"electrons_per_atom": 8.0, "centre_eV": -1.86, "lower_mark_eV": -3.9, "upper_mark_eV": -0.7}, "Ga 4s": {"electrons_per_atom": 1.0, "centre_eV": -7.78, "lower_mark_eV": -10.9, "upper_mark_eV": -4.3}, "Ga 4p": {"electrons_per_atom": 2.4, "centre_eV": -4.61, "lower_mark_eV": -9.2, "upper_mark_eV": -1.5}}, "states_at_the_fermi_level_per_eV_per_atom": 0.3, "mean_states_per_eV_per_atom_in_ranges_from_the_fermi_level": {"−1.5 to 0 eV": 1.26, "−0.3 to 0 eV": 0.41, "0 to 0.3 eV": 0.26, "0 to 1.5 eV": 0.47}, "shares_at_the_fermi_level_percent": {"Co 3d": 56, "Fe 3d": 23, "Ga 4p": 14, "Ga 4s": 1, "the rest": 6}, "states_at_the_fermi_level_per_eV_per_atom_of_its_element": {"Fe 3d": 0.83, "Co 3d": 0.41, "Ga 4s": 0.005, "Ga 4p": 0.086}}, "ground_state": {"method": "r²SCAN", "program": "our DFT code", "energy_above_hull_meV_per_atom": 73, "magnetic_order": "antiferromagnetic"}, "notes_on_the_results": {"notes": ["Within 1.5 eV of the Fermi level the density of states, per eV and atom and averaged over about 0.1 eV, is highest (2.06) at −1.20 eV. It stays above half of that from −2.12 to −0.68 eV. Within 1.5 eV of the Fermi level it is lowest (0.23) at +0.25 eV."]}, "run_times": {"this_property": ["Our DFT code, r²SCAN single point with density of states (24 atoms, 162 k-points, 1,122-point k-mesh for the density of states, spin-polarised): 5.0 min on 16 vCPUs (AMD EPYC)."]}}